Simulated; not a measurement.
{"formula": "CeO2", "space_group": "Fm-3m", "property": "point defect", "of": {"defect": "interstitial W"}, "method": {"name": "DD-RSH-CAM supercell at one k-point, with the atoms relaxed from where r²SCAN left them after a search in PBEsol, and corrected for its size, with r²SCAN's changes of energy in a larger supercell of 117 atoms", "program": "VASP 6.6.1, with our DFT code for the band gap and the permittivities, and pydefect 0.10.1 for the correction", "known_error": "Only four levels of V to Ni in semiconductors were checked, which were 0.5 eV from measured ones on average and up to 1.2; those tests had no larger supercell, no relaxation in the hybrid and no 4d or 5d guest. This method failed a later check on impurities of many sorts, though it would have passed without the cases in Ge. It missed 6 of 24 measured levels, and we allowed at most a fifth. With each missed one put at a band edge, it was off by 19% of the gap on average, and a guess of mid-gap by 28%. That leaves out 82 more, which it hadn't settled or hadn't been run for. Of the 17 in hosts other than Ge it missed 3, and was off by 14%, against that guess's 25%."}, "notes": ["Charges from +6 to +2 were calculated, in a supercell of 60 atoms whose images lie 10.2 Å apart. There, at one mean-value k-point, away from Γ, VASP relaxed eleven defect structures with PBEsol, and then, with r²SCAN, the best at each charge that the defect held. A relaxation stops, often at its first step in the second functional, once it is predicted to gain under 4 meV more in the first or 8 meV in the second, and that gain is counted. One that runs out of steps may have up to 50 meV left. The size correction (after Kumagai and Oba) uses a static permittivity of 29.", "Each charge's spin was chosen at a k-point that splits degenerate levels, and in PBEsol unless another came close there, so a higher one may be the true one. Only its likeliest places were calculated, so a lower one may have been missed. Only the nearest neighbours are listed, so longer bonds may be left out.", "Spin–orbit coupling is left out, though it is strong in the 5d shell of W, so any level or spin that involves that shell is less sure.", "The remaining notes are on the crystal's structure and ground state.", "The gap in r²SCAN is typically 20 to 30% too narrow, by our tests."], "caution": "Some of these results are doubtful; see the notes after them.", "values": {"host_band_gap_eV": 4.95, "stable_charges": null, "transition_levels": [{"charges": "+6/+5", "above_valence_band_eV": 1.82, "below_conduction_band_eV": 3.12}, {"charges": "+5/+4", "above_valence_band_eV": 2.05, "below_conduction_band_eV": 2.9}, {"charges": "+4/+3", "above_valence_band_eV": 2.57, "below_conduction_band_eV": 2.38}, {"charges": "+3/+2", "above_valence_band_eV": 2.63, "below_conduction_band_eV": 2.32}, {"charges": "+2/+1", "above_valence_band_eV": null, "below_conduction_band_eV": null}, {"charges": "+1/0", "above_valence_band_eV": null, "below_conduction_band_eV": null}], "capture_of_a_carrier": {"charge_before": 3, "captures": "hole", "zero_phonon_line_eV": 2.57, "relaxation_energy_eV": 0.69, "mean_phonon_energy_meV": 57, "huang_rhys_factor": 12.1, "classical_barrier_to_nonradiative_capture_eV": 1.28, "emission_peak_if_radiative_eV": 1.88, "emission_width_at_300_K_eV": 0.52}}, "structure": {"cell": {"a": 5.438}, "sites": [["Ce", "4a", 0, 0, 0], ["O", "8c", 0.25, 0.25, 0.25]], "relaxed_in": "r²SCAN", "starting_structure": "a measured one from the Crystallography Open Database"}, "ground_state": {"method": "r²SCAN", "program": "our DFT code", "energy_above_hull_meV_per_atom": 0, "magnetic_order": "none"}, "notes_on_the_results": {"notes": ["VASP then relaxed the perfect cell and five of the defect's structures in DD-RSH-CAM, on the same lattice. The perfect cell's atoms hardly moved. The valence-band top is the perfect cell's highest level, moved by r²SCAN's step from its k-point to the true top, and the gap of 4.9 eV is DD-RSH-CAM's by our DFT code. DD-RSH-CAM's share of exact exchange falls from 100% at short range to 14% at long range, which is the inverse of the crystal's electronic permittivity, and is half way between at 0.3 Å. Where a band edge is made of f levels, DD-RSH-CAM's gap can be far too wide. In our tests of CeO₂ and ThO₂, whose f shells are empty, it is 5.0 and 7.3 eV, where HSE06 gives 3.6 and 6.1.", "With r²SCAN, VASP also relaxed the states that are stable or nearly so in a larger supercell, of 117 atoms whose images lie 12.8 Å apart, and corrected them likewise. That changed their energies by −0.07 eV at +6, −0.08 eV at +5, 0.00 eV at +4, +0.01 eV at +3 and −0.02 eV at +2. DD-RSH-CAM wasn't run in that cell, and its energies at those charges are given the same changes.", "As the Fermi level rises through the gap, the defect's charge seems to go from +6 to +5, then +4, then +3, then +2, then +1, then 0. (+6/+5) lies 1.82 eV above the valence-band top and 3.12 eV below the conduction-band bottom. (+5/+4) lies 2.05 eV above the valence-band top and 2.90 eV below the conduction-band bottom. (+4/+3) lies 2.57 eV above the valence-band top and 2.38 eV below the conduction-band bottom. (+3/+2) lies 2.63 eV above the valence-band top and 2.32 eV below the conduction-band bottom. (+2/+1) isn't settled: at a charge of +1, its electron might trap itself in so polar a crystal, and no distortion that would trap it was calculated. (+1/0) isn't settled: at a charge of +1, its electron might trap itself in so polar a crystal, and no distortion that would trap it was calculated. It isn't known whether the defect can turn negative.", "Counting from the valence-band top, the study from r²SCAN's energies, in HSE06's gap of 3.5 eV, has (+6/+4) at 1.44 eV; (+4/+3) at 1.90 eV; (+3/+2) at 1.92 eV; (+2/+1) not settled; (+1/0) not settled. That puts (+6/+4) 2.07 eV, (+4/+3) 1.61 eV and (+3/+2) 1.59 eV below HSE06's conduction-band bottom. Not all of that study's levels are settled.", "At a charge of +4, with two unpaired electrons and 80% of the atoms' spin on one W, it has 8 O at 2.13 to 2.17 Å. At a charge of +3, with one unpaired electron and 79% of the atoms' spin on one W, it has 8 O at 2.18 Å. At a charge of +5, with one unpaired electron and 70% of the atoms' spin on one W, it has 7 O at 1.91 to 2.19 Å. At a charge of +2, it has 8 O at 2.21 Å. At a charge of +6, it has 4 O at 1.82 to 1.85 Å.", "The defect's own relaxation in DD-RSH-CAM gained 0.18 eV at +6, 0.12 eV at +5, 0.03 eV at +4, 0.06 eV at +3 and 0.11 eV at +2.", "At a charge of +3 the defect can capture a hole from the valence-band top, which frees 2.57 eV. The atoms then move, by 1.5 amu^½ Å in mass-weighted distance, and give 0.69 eV to phonons, so the emission peaks at 1.88 eV. Of that relaxation, 0.34 eV is the correction for the cell's size, mostly for the ions' polarisation beyond it. The motion and its forces are only those within the cell. By the forces that set off that motion, the phonons' mean energy is 57 meV, and so the Huang–Rhys factor is 12. That makes the band 0.47 eV wide at half its height in the cold, and 0.52 eV at 300 K. The two states' parabolas cross 1.3 eV up, which is the classical barrier to capture without light. Any error in DD-RSH-CAM's gap passes into these energies. Stiff modes rule the phonons' mean energy, so the Huang–Rhys factor is a lower bound. This isn't the light of a transition within W's own d or f shells, which wasn't calculated. This hybrid's light wasn't checked against measurement.", "Where W has a partly filled d or f shell, its levels are less sure, since its starting structures and spins come from semilocal functionals, and a hybrid too can misplace such a shell. Much of the conduction-band bottom lies on Ce, whose 4f levels r²SCAN misplaces, so the defect's levels are less sure than usual. At a charge of +6 the correction for the cell's size is 3.4 eV. It takes the charge as a point, and hasn't been tested here at so high a charge, so what rests on that state is less sure than usual.", "The charges +5 and +3 are stable by 0.11 eV at most, which is within this method's error, so they may not all be stable.", "This defect has no settled list of stable charges in HSE06 or DD-RSH-CAM, so the functionals aren't compared on those, or on whether it has donor or acceptor levels. Of the levels that can be compared, (+4/+3) differs most: r²SCAN, HSE06 and DD-RSH-CAM put it 54%, 61% and 52% of the way up their gaps, and differ by 9% of the gap. Levels that aren't settled in r²SCAN, HSE06 or DD-RSH-CAM are left out of this comparison, and the functionals may differ more on those. These results aren't independent: each hybrid starts from r²SCAN's structures and spins and tries no other charge, and r²SCAN takes HSE06's band edges.", "Across a series of dopants between the atoms in this crystal, r²SCAN, HSE06 and DD-RSH-CAM mostly agree on the trend of the levels that all three give as values. Among 6 dopants, 20 pairs of those levels have the same charges and lie at least 5% of the gap apart in some functional, and all three put 16 of these pairs in the same order. That leaves out any level that one of them doesn't settle, on which they may agree less."]}, "run_times": {"this_property": ["Our DFT code, r²SCAN DFPT permittivity and Born charges with their ground state (3 atoms, 7×7×7 k-mesh, 8×8×8 k-mesh for the field's response in a reduced basis, 12×12×12 k-mesh for the sum of the electric susceptibility): 22 s on 4 vCPUs (AMD EPYC).", "Our DFT code, RPA@r²SCAN dielectric matrix at one q-point with its ground state (3 atoms, 2×2×2 k-mesh, 361 empty bands, 150 eV screening cutoff): 4 s on 4 vCPUs (Intel Xeon).", "Our DFT code, DD-RSH-CAM single point (3 atoms, 6×6×6 k-mesh): 6 s on 16 vCPUs (AMD EPYC).", "Our DFT code, DD-RSH-CAM's screened stand-in single point with band energies (3 atoms, 6×6×6 k-mesh, bands at 4 k-points): 14 s on 16 vCPUs (AMD EPYC).", "Our DFT code, r²SCAN single point (3 atoms, 6×6×6 k-mesh): 2 s on 4 vCPUs (AMD EPYC).", "Our DFT code, HSE06 single point with band energies (3 atoms, 6×6×6 k-mesh, bands at 4 k-points): 15 s on 16 vCPUs (AMD EPYC).", "Our DFT code, r²SCAN single point with band energies (3 atoms, 432 k-points, bands at 4 k-points): 3 s on 4 vCPUs (AMD EPYC).", "Our DFT code, r²SCAN DFPT Γ-point phonons, permittivity and Born charges with their ground state (3 atoms, 7×7×7 k-mesh, 8×8×8 k-mesh for the field's response in a reduced basis, 12×12×12 k-mesh for the sum of the electric susceptibility): 41 s on 4 vCPUs (AMD EPYC).", "pydefect, finite-size charge corrections, 28 runs: 2 to 3 s each on 4 vCPUs, summing to 61 s.", "Its runs, timed or not, include those on the perfect crystal, and the semilocal search for the defect's structures."]}}